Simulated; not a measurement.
{"formula": "KNaMnO2", "space_group": "Cccm", "property": "Bader charges", "method": {"name": "r²SCAN+U (U = 1.7 eV on Mn), with Bader's analysis of the density", "program": "our DFT code", "known_error": "In our tests on over 100 crystals, our DFT code's and VASP's mean charges of an element differed by 0.01 e in the median, and by about 0.3 e at most, in perchlorates, where our DFT code's match a calculation with all the electrons."}, "notes": ["A Bader charge is not an oxidation state: in a salt it's usually smaller, and in an alloy it also counts how the atoms share the space.", "Our own script averages the atoms' charges, and gives any maximum of the density on a bond between two like atoms of a non-metal or metalloid to those atoms.", "The remaining notes are on the crystal's structure and ground state.", "In our tests on oxides of divalent Mn or Ni, the gap in r²SCAN with a U was mostly too narrow, by up to 1.8 eV.", "r²SCAN+U can choose the wrong magnetic order, or give one to a crystal that really has none."], "structure": {"cell": {"a": 9.294, "b": 9.605, "c": 6.939}, "sites": [["K", "4a", 0, 0, 0.25], ["K", "4e", 0.25, 0.25, 0], ["Na", "8g", 0.3512, 0, 0.25], ["Mn", "8l", 0.1076, 0.7323, 0], ["O", "8h", 0, 0.3019, 0.25], ["O", "8l", 0.2216, 0.9152, 0]], "relaxed_in": "r²SCAN+U (U = 1.7 eV on Mn)", "starting_structure": "a calculated one from the Materials Project"}, "values": {"mean_charges_e": {"K": 0.8, "Na": 0.84, "Mn": 1.32, "O": -1.48}, "mean_basin_volumes_Å3": {"K": 19.8, "Na": 8.5, "Mn": 12.8, "O": 18.2}}, "ground_state": {"method": "r²SCAN+U", "program": "our DFT code", "energy_above_hull_meV_per_atom": 0, "magnetic_order": "antiferromagnetic"}, "run_times": {"this_property": ["Our DFT code, r²SCAN+U single point with Bader charges (20 atoms, 128 k-points, spin-polarised): 35 s on 16 vCPUs (AMD EPYC)."]}}